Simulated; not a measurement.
{"formula": "Ca2Bi10O17", "space_group": "Cm", "property": "spin–orbit splittings at the band edges", "method": {"name": "r²SCAN with spin–orbit coupling", "program": "dft", "known_error": "In our tests on 11 semiconductors with no atom heavier than tellurium, r²SCAN's split-off energies were typically 5% under the measured ones (in Carrier and Wei, arXiv:cond-mat/0403409), while its gaps are usually too narrow, and its spin splittings have had only one test against measurement (Sakano et al., arXiv:1205.3005)."}, "notes": ["The bands, and so the gap, were made self-consistent with spin–orbit coupling, with no atom moved.", "Coordinates of k are in the reciprocal axes of the conventional cell.", "The remaining notes are on the crystal's structure and ground state.", "Without spin–orbit coupling, a wide gap in r²SCAN+rVV10 of an oxide of Bi is typically within about 10% of the measured edge of absorption.", "With spin–orbit coupling a gap in r²SCAN+rVV10 is usually too narrow, so it needn't be nearer the real one than the gap without."], "caution": "The crystal's structure or ground state is in some doubt; see the notes after the results.", "values": {"r²SCAN_gap_without_the_coupling_eV": 2.27, "r²SCAN_gap_with_the_coupling_eV": 2.13, "valence_top_at": "near k = (0.04, 0.21, −0.5)", "conduction_bottom_at": "near k = (0.04, 0.04, 0)", "valence_spin_splitting_meV": 4, "conduction_spin_splitting_meV": 20, "conduction_spin_splitting_coefficient_α_eV_Å": 0.29}, "structure": {"cell": {"a": 13.842, "b": 7.712, "c": 9.549, "beta": 90.42}, "sites": [["Ca", "2a", 0.0041, 0, -0.0034], ["Ca", "2a", 0.5, 0, 0], ["Bi", "2a", 0.1682, 0, 0.6931], ["Bi", "2a", 0.3143, 0, 0.3411], ["Bi", "2a", 0.6632, 0, 0.7004], ["Bi", "2a", 0.8454, 0, 0.335], ["Bi", "4b", 0.0705, 0.2684, 0.3303], ["Bi", "4b", 0.2611, 0.2458, 0.0017], ["Bi", "4b", 0.4098, 0.2339, 0.6884], ["O", "2a", 0.0165, 0, 0.7522], ["O", "2a", 0.0976, 0, 0.3652], ["O", "2a", 0.1895, 0, 0.9141], ["O", "2a", 0.3376, 0, 0.6064], ["O", "2a", 0.3334, 0, 0.1197], ["O", "2a", 0.5052, 0, 0.7373], ["O", "2a", 0.6654, 0, 0.9162], ["O", "2a", 0.6946, 0, 0.32], ["O", "2a", 0.8587, 0, 0.1226], ["O", "4b", 0.0655, 0.2503, 0.1202], ["O", "4b", 0.2453, 0.2635, 0.7422], ["O", "4b", 0.404, 0.2351, 0.908], ["O", "4b", 0.4085, 0.215, 0.3521]], "relaxed_in": "r²SCAN+rVV10", "starting_structure": "a calculated one from the Alexandria database"}, "ground_state": {"method": "r²SCAN+rVV10", "program": "dft", "energy_above_hull_meV_per_atom": 106, "magnetic_order": "none"}, "notes_on_the_results": {"notes": ["Without the coupling, neither edge is a threefold level that lies clear of the other bands, so no split-off energy is given.", "Spins at the valence edge: the band's two branches lie 3.9 meV apart. The edge lies 0.171 Å⁻¹ from the zone-boundary point k = (0, 0, 0.5), where time reversal makes them meet, and 7.4 meV higher than the band there. That is more than the splitting, so the edge has been moved by something else, and no linear coefficient describes it. Close to that point the band's branches part by 2αk, with α of 0.10 eV Å roughly along [3 0 −1] and next to nothing across it, which doesn't count as the edge's.", "Spins at the conduction edge: the band's two branches lie 20 meV apart. The edge lies 0.039 Å⁻¹ from Γ, where time reversal makes them meet, and 3.8 meV lower than the band there. Near Γ they part by 2αk, with a linear coefficient α of 0.29 eV Å along [0 1 0], 0.16 roughly along [0 0 1], and next to nothing at right angles to both. The spins turn the opposite way to k as k goes round the point, in Dresselhaus's pattern. Their component along any one axis makes up at most 82% of their squared length, with each direction of k weighted by its splitting squared. But the spin–orbit field that splits the branches keeps less to one axis than the spins do, since they follow it more fully along some axes than along others. The field's share, which is the largest α² over the sum of α² along α's three principal axes, is 76%, and counts as the overall share. Rashba's pattern makes up 13% of the spins' squared length, with the same weights.", "The remaining notes are on the crystal's structure and ground state.", "The crystal's relaxation moved far from the starting structure.", "Another structure of this formula, one from the Materials Project in space group Cm too but with its atoms arranged differently, lies 14 meV per atom below the crystal.", "The ground state's band edges weren't searched for again with spin–orbit coupling, so its gap with that may be too wide."]}, "run_times": {"this_property": ["r²SCAN single point (29 atoms, 18 k-points): 21 s on 4 vCPUs (AMD EPYC).", "r²SCAN single point (29 atoms, 72 k-points): 23 s on 16 vCPUs (AMD EPYC).", "r²SCAN single point with band energies, 3 runs (29 atoms, 18 k-points): from 15 s (bands at 15 k-points) to 38 s (bands at 65 k-points) on 16 vCPUs (AMD EPYC), summing to 75 s.", "r²SCAN+SOC single point with band energies (29 atoms, 18 k-points, with a search for the band edges over many further k-points): 2.6 min on 16 vCPUs (AMD EPYC).", "Together these used 70 vCPU-minutes."]}}